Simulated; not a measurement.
{"formula": "C22H22MnN8O6S2", "space_group": "P-1", "property": "Bader charges", "method": {"name": "r²SCAN+rVV10, with Bader's analysis of the density", "program": "our DFT code", "known_error": "In our tests on over 100 crystals, our DFT code's and VASP's mean charges of an element differed by 0.01 e in the median, and by about 0.3 e at most, in perchlorates, where our DFT code's match a calculation with all the electrons."}, "notes": ["Sites are numbered by element in the order of the structure's list, and are given only where an element's atoms differ by 0.05 e or more.", "A Bader charge is not an oxidation state: in a salt it's usually smaller, and in an alloy it also counts how the atoms share the space.", "Our own script averages the atoms' charges, and gives any maximum of the density on a bond between two like atoms of a non-metal or metalloid to those atoms.", "The remaining notes are on the crystal's structure and ground state.", "Without a U, the gap in r²SCAN+rVV10 of a compound with moments on an open d shell can be several times too narrow.", "r²SCAN+rVV10 can choose the wrong magnetic order, or give one to a crystal that really has none."], "caution": "The crystal's structure or ground state is in some doubt; see the notes after the results.", "values": {"mean_charges_e": {"Mn": 1.57, "C": 0.31, "O": -1.42, "N": -1.34, "H": 0.18, "S": 3.4}, "charges_of_unlike_sites_e": {"C1": 0.44, "C2": 1.07, "C3": 1.05, "C4": 0.36, "C5": -0.02, "C6": -0.03, "C7": 0.43, "C8": -0.02, "C9": 0.37, "C10": -0.01, "C11": -0.21, "H1": 0.14, "H2": 0.09, "H3": 0.13, "H4": 0.07, "H5": 0.09, "H6": 0.53, "H7": 0.12, "H8": 0.53, "H9": 0.1, "H10": 0.12, "H11": 0.12}, "mean_basin_volumes_Å3": {"Mn": 10.2, "C": 11.1, "O": 16.9, "N": 14.6, "H": 5.5, "S": 5.1}}, "structure": {"cell": {"a": 7.876, "b": 9.708, "c": 9.922, "alpha": 59.76, "beta": 85.48, "gamma": 75.18}, "sites": [["Mn", "1a", 0, 0, 0], ["C", "2i", 0.1416, 0.9438, 0.7111], ["C", "2i", 0.1656, 0.1766, 0.674], ["C", "2i", 0.1808, 0.2572, 0.0122], ["C", "2i", 0.1902, 0.0276, 0.5611], ["C", "2i", 0.2466, 0.6105, 0.621], ["C", "2i", 0.2595, 0.5973, 0.4892], ["C", "2i", 0.3381, 0.0087, 0.1537], ["C", "2i", 0.3959, 0.555, 0.7208], ["C", "2i", 0.4166, 0.1093, 0.1717], ["C", "2i", 0.4233, 0.5293, 0.4493], ["C", "2i", 0.4438, 0.5154, 0.3123], ["O", "2i", 0.1426, 0.4781, 0.2667], ["O", "2i", 0.1801, 0.7563, 0.1386], ["O", "2i", 0.3293, 0.5699, 0.0463], ["N", "2i", 0.1264, 0.0381, 0.7804], ["N", "2i", 0.1905, 0.1023, 0.0536], ["N", "2i", 0.2054, 0.1748, 0.5401], ["N", "2i", 0.315, 0.2659, 0.0812], ["H", "2i", 0.0816, 0.3639, 0.9326], ["H", "2i", 0.1181, 0.8227, 0.7747], ["H", "2i", 0.1644, 0.2796, 0.6889], ["H", "2i", 0.1196, 0.6618, 0.6497], ["H", "2i", 0.1435, 0.6401, 0.4139], ["H", "2i", 0.2175, 0.2757, 0.436], ["H", "2i", 0.2141, 0.9971, 0.4696], ["H", "2i", 0.3351, 0.3718, 0.0685], ["H", "2i", 0.3778, 0.877, 0.2038], ["H", "2i", 0.3855, 0.5666, 0.8242], ["H", "2i", 0.466, 0.9145, 0.7633], ["S", "2i", 0.2606, 0.5852, 0.1802]], "relaxed_in": "r²SCAN+rVV10", "starting_structure": "a measured one from the Crystallography Open Database"}, "ground_state": {"method": "r²SCAN+rVV10", "program": "our DFT code", "energy_above_hull_meV_per_atom": 211, "magnetic_order": "ferromagnetic", "kind_of_order_is_decided_in_this_method": false}, "notes_on_the_results": {"notes": ["The basins leave out 4% of the cell, where the density is under 0.001 electrons per bohr³.", "The remaining notes are on the crystal's structure and ground state.", "The magnetic order is undecided, since the lowest states are too close to rank with confidence. The spins lie 7.9 Å or more apart and hardly couple, so they would be paramagnetic at all but the lowest temperatures."]}, "run_times": {"this_property": ["Our DFT code, r²SCAN+rVV10 single point with Bader charges (61 atoms, 72 k-points, spin-polarised): 2.5 min on 16 vCPUs (AMD EPYC)."]}}